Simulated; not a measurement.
{"film": "amorphous Ga–Zn oxide (Ga:Zn = 5:1)", "defect": "one added H", "method": "Plane-wave PAW DFT in VASP 6.6.1, with the potentials In_d, Ga_d_GW, Zn, O and H, at 450 eV, in a periodic amorphous cell of about 72 metal atoms, made self-consistent at the one k-point (¼, ¼, ¼). Each run begins with a rough one in PBEsol, which in a charged cell gives a BRMIX warning, as it starts from neutral atoms. Every run is a single point at a structure that r²SCAN relaxed in our DFT code, in a cell that a learned potential had quenched. A defect's structure is a minimum from a search about one site. It needn't be the lowest there, nor its charge the stable one. The cell has one defect for about 100 O, and a uniform background cancels any charge. Its O are matched to the perfect film's by the least movement, which also names any vacant site, and a distance from the defect is from the nearest of that site and its H. r²SCAN and LAK are meta-GGAs, and HSE06 is a screened hybrid. A shift is a core electron's binding energy, as XPS sees it, less its element's mean in the perfect cell. An initial-state shift has no hole, and is that of the depth of r²SCAN's 1s level, for the metals too. A shift with the hole comes from the cost in total energy of taking an electron from one atom's O 1s, In 3d, Ga 2p or Zn 2p shell and out of the cell, while the valence electrons relax, without spin, and the atoms and the other core electrons are held. That cost less the 1s level's depth is set against its mean over eight O, or two atoms of that metal, drawn at random from the perfect cell, and the difference is added to the initial-state shift. A defect's cell is aligned with the perfect one on the levels of the half of the atoms that lie furthest from the defect. The atoms described are any hydroxyl's O, the nearest metal to any H on metal and, where electrons are trapped, the nearby metal or pair of metals whose spheres gain most s electrons in r²SCAN. Beside an H, those must also match the metals that hold the electrons in our DFT code. If that leaves no O or no metal, the most changed one is added, which is that within 4 Å whose 1s level the defect moves most, up or down. In, Ga and Zn count as bonded to O within 2.65, 2.35 and 2.5 Å, and to H within 2.45, 2.2 and 2.25, and H to O within 1.3.", "film's_making": "The film is modelled by 8 cubic, periodic and stoichiometric cells of 174 atoms, with no surface and no hydrogen of their own. A learned potential cooled each from a melt, at 10 K/ps from 1,900 to 700 K, at no pressure. r²SCAN relaxed the cells to zero pressure, though a cube keeps a shear stress of about 1 GPa, and aged them: it put a vacancy (neutral, and +2) or a proton at each O, or a hydride beside each metal atom, relaxed, undid that and relaxed again, and kept any form that was over 0.04 eV lower with no O–O or metal–metal bond. A wider search can still find lower ones. A sputtered or ALD film isn't made so, and its structure may differ.", "known_errors": "An initial-state shift can have the wrong sign beside a defect: in our first 450 or so defects, r²SCAN's hole added 0.4 to 1.0 eV at a hydroxyl, and took 0.3 to 1.0 eV from a metal with trapped electrons, 0.2 ± 0.1 from a hydride's metal and 0.1 ± 0.2 from an O beside a vacancy. Beside a charged defect that was alone, with no free carriers, the shifts would be roughly 0.2 eV higher for each positive charge and lower for each negative one, which can be 100% of them, and that isn't added. The few drawn atoms leave the zero of the shifts with a hole unsure by about 0.04 eV, or 8% of a shift of 0.5 eV. In five defects' cells, a cutoff of 600 eV or four k-points moved r²SCAN's shifts by at most 0.01 eV, or 2% of their mean size. Between gases, such shifts were within about 5% of those of PySCF with all electrons, though each metal had only two or three gases. No larger cell was tried, and no second code has repeated a film.", "lab_check": "Against hydroxyls' measured O 1s shifts in eight crystalline hydroxides and oxyhydroxides, r²SCAN's were 14% (0.16 eV) off on average, mostly too small, which passes our bar of 25%. LAK's and HSE06's were 12% off. In amorphous InGaZnO₄, ZnGa₂O₄ and ZnAl₂O₄, seven separations of O 1s from a metal's line, less the same in that metal's own oxide, were 92% (0.23 eV) off in r²SCAN, which misses that bar, though the sources themselves scatter by 0.1 to 0.3 eV. The shifts of metal–metal bonds in GaSe and InSe had the right sign and were 33% too small, but are too few for a test. No shift at a vacancy or a hydride was checked.", "series": "XPS shifts: added H atoms in amorphous Ga–Zn oxide (Ga:Zn = 5:1)", "cell": {"name": "cell 5, site 133", "atoms_with_no_defect": "Ga60 Zn12 O102", "side_Å": 12.83, "film's_density_g/cm³": 5.2}, "charge": "+1", "hydrogen_is": "a hydroxyl", "atoms_within_4_Å_of_the_defect_or_described_below,_by_their_numbers_in_this_cell,_xyz_in_Å": "H 174: 0.00 0.00 0.00; O 116: 0.79 0.09 0.55; O 97: -0.39 1.86 -1.20; Ga 4: 1.35 1.84 -0.37; Zn 69: -0.24 1.10 2.04; O 121: -2.00 0.47 1.48; Ga 45: 1.18 -2.05 1.14; O 132: 1.73 0.29 -1.97; O 114: -0.57 -1.97 1.73; O 74: 0.26 -2.50 -1.06; Ga 31: -2.17 -1.32 0.98; Ga 16: 1.72 -1.51 -1.68; O 133: 0.57 2.71 1.17; O 118: -2.67 -1.31 -0.76; Zn 71: 0.05 0.97 -2.91; Zn 62: -1.39 -1.94 -2.05; O 172: 2.59 -1.99 -0.10; O 138: -0.72 -0.74 -3.41; O 131: 2.18 -1.45 2.64; O 96: 3.10 2.08 0.53; Ga 11: -1.15 3.50 -1.26; O 156: -0.01 0.70 3.86; Ga 46: -3.51 1.43 1.13", "about_this_form": ["The film doesn't go back once this defect is undone, so its changes include a lasting rearrangement."], "atoms": [{"line": "O 1s of atom 116", "is": "a hydroxyl's O", "neighbours_(and_how_many_O_each_metal_has)": "Ga at 2.06 Å (6 O), Zn at 2.07 Å (4 O), Ga at 2.25 Å (5 O); H at 0.971 Å", "from_the_defect_Å": 0.97, "in_the_perfect_film": "Ga at 1.88 Å (5 O), Ga at 2.01 Å (5 O), Zn at 2.02 Å (4 O), Zn at 2.30 Å (4 O)", "moved_from_there_Å": 0.57, "initial-state_shift_in_r²SCAN_eV": 0.65, "of_which_the_change_from_the_perfect_film_eV": 1.25, "shift_with_the_hole_eV": {"r²SCAN": 1.14, "LAK": 1.26, "HSE06": 1.13}}, {"line": "Zn 2p of atom 69", "is": "the most changed metal within 4 Å", "neighbours": "O at 1.88, 1.95, 2.00 and 2.07 Å; nearest metal Ga at 2.98 Å", "from_the_defect_Å": 2.33, "in_the_perfect_film": "O at 1.89, 1.96, 2.02 and 2.02 Å; nearest metal Ga at 2.75 Å", "moved_from_there_Å": 0.23, "initial-state_shift_in_r²SCAN_eV": -0.01, "of_which_the_change_from_the_perfect_film_eV": 0.38, "shift_with_the_hole_eV": {"r²SCAN": -0.02, "LAK": -0.05, "HSE06": -0.03}}], "other_atoms_within_4_Å": {"columns": "the atom (and its neighbours), its distance from the defect in Å, its initial-state shift in r²SCAN, and the change in that from the perfect film, in eV", "rows": ["O 97 (Ga2Zn) 2.24 -0.32 -0.09", "Ga 4 (6 O, was 5 O) 2.31 0.31 0.32", "O 121 (Ga2Zn) 2.53 -0.10 0.06", "Ga 45 (5 O) 2.63 0.07 0.32", "O 132 (Ga3Zn) 2.63 0.24 -0.38", "O 114 (Ga3) 2.68 -0.06 0.02", "O 74 (Ga2Zn) 2.73 0.07 0.11", "Ga 31 (4 O) 2.73 -0.28 0.12", "Ga 16 (4 O) 2.84 -0.18 -0.16", "O 133 (Ga2Zn) 3.00 -0.15 0.30", "O 118 (GaZn2) 3.07 -0.48 0.08", "Zn 71 (4 O) 3.07 -0.15 -0.15", "Zn 62 (4 O) 3.14 -0.37 -0.03", "O 172 (Ga3) 3.27 -0.16 0.04", "O 138 (GaZn2) 3.56 -0.48 -0.09", "O 131 (Ga2Zn) 3.71 0.13 0.51", "O 96 (Ga3) 3.77 0.33 0.01", "Ga 11 (4 O) 3.89 0.27 0.01", "O 156 (GaZn2) 3.92 -0.39 0.22", "Ga 46 (4 O) 3.96 -0.20 0.04"]}, "initial-state_shifts_in_r²SCAN_of_the_cell's_101_O_other_than_a_hydroxyl's": {"mean_change_from_the_perfect_film_of_the_12_within_4_Å_eV": 0.07, "greatest_eV": {"here": 0.81, "at_the_same_sites_in_the_perfect_film": 0.77}, "number_over_+0.8_eV": {"here": 1, "at_the_same_sites_in_the_perfect_film": 0}}, "rough_addition_to_the_shifts_beside_the_defect_if_it_were_alone,_with_no_background_or_free_carriers,_as_a_point_charge_in_the_film's_calculated_static_permittivity_eV": 0.24, "mean_seconds_for_one_hole_on_16_vCPUs,_with_the_last_two_starting_from_r²SCAN's_orbitals": {"the start in PBEsol": 266, "r²SCAN": 309, "LAK": 346, "HSE06": 2920}, "run_times": ["r²SCAN ground state, with core levels and field gradients, in VASP, 2 runs (174 to 175 atoms): 496 to 623 s each on 16 vCPUs (AMD EPYC, Intel Xeon).", "single points with a core hole in r²SCAN, then LAK, then HSE06, in VASP, 2 runs (175 atoms): 3,831 to 3,854 s each on 16 vCPUs (AMD EPYC).", "LAK ground state, with core levels and field gradients, in VASP (175 atoms): 879 s on 16 vCPUs (AMD EPYC).", "HSE06 ground state, with core levels and field gradients, in VASP (175 atoms): 3,934 s on 16 vCPUs (AMD EPYC)."]}